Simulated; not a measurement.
{"formula": "V2O3", "space_group": "R-3c", "property": "sound speeds, the Debye temperature, and rough estimates of the thermal conductivity", "method": {"name": "Christoffel's equation for sound, starting from the crystal as relaxed in rev-vdW-DF2", "program": "VASP 6.6.1", "run_in": "rev-vdW-DF2", "by_quantity": ["Debye temperature, longitudinal speed of sound, transverse speed of sound: rev-vdW-DF2, from the elastic constants"], "in_general": "The elastic constants, from strained cells in the ground state's own method, give the speeds and the Debye temperature. Cahill's model gives the conductivity of a glass, and Slack's formula a rough one for the crystal, with no scattering calculated and the anharmonicity guessed from Poisson's ratio. In our test on 51 measured crystals, with r²SCAN's elastic constants, Slack's was typically off by a factor of 2.6, either way. The ground state's own program gives the stresses. Our own scripts fit the elastic constants to them, and apply the published formulas.", "caveats": ["The ground state's runs didn't search the filling of the open d or f shell, so a state of lower energy, perhaps with a gap, may have been missed."]}, "structure": {"cell": {"a": 4.851, "c": 14.236}, "sites": [["V", "12c", 0, 0, 0.1578], ["O", "18e", 0.3219, 0, 0.25]], "relaxed_in": "rev-vdW-DF2", "starting_structure": "a measured one from the Crystallography Open Database"}, "values": {"longitudinal_sound_speed_of_a_polycrystal_in_km/s": 8.18, "shear_sound_speed_of_a_polycrystal_in_km/s": 4.36, "Debye_mean_of_the_sound_speeds_in_km/s": 4.82, "highest_sound_speed_in_any_direction_in_km/s": 8.94, "lowest_sound_speed_in_any_direction_in_km/s": 3.74, "acoustic_impedance_of_a_polycrystal_in_MRayl": 42.1, "Debye_temperature_from_the_elastic_constants_in_K": 673, "least_lattice_thermal_conductivity_at_300_K_by_Cahill's_model_in_W/(m_K)": 1.51, "lattice_thermal_conductivity_at_300_K_by_Slack's_formula_in_W/(m_K)": null}, "notes_on_the_results": {"notes": ["Sound, from the elastic constants by VASP's rev-vdW-DF2: in a polycrystal 8.18 km/s lengthwise and 4.36 in shear, from a bulk modulus of 214 GPa, a shear modulus of 97.6 GPa and a density of 5.15 g/cm³. Its acoustic impedance is 42.1 MRayl.", "The three waves' speeds in km/s are 7.68, 5.28 and 3.89 along a; 8.30, 5.14 and 5.14 along c. Over all directions they range from 3.74 to 8.94.", "Debye temperature: 673 K, from a mean speed of 4.82 km/s, which is over the single crystal's directions and weights the slowest waves most.", "Cahill's model gives 1.51 W/(m K) at 300 K for the conductivity that its lattice would have as a glass, which is roughly the least that it could have.", "In rev-vdW-DF2 it is a metal, whose electrons carry and scatter heat, so Slack's estimate is left out."]}, "run_times": {"this_calculation": ["The learned potential PET-OMat, finite-difference Hessian to precondition DFT's relaxation, 9 runs (20 atoms): 12 to 13 s each on 4 vCPUs (AMD EPYC), summing to 1.9 min.", "VASP, rev-vdW-DF2 relaxation in a fixed cell for the elastic constants, 9 runs (20 atoms, 770 k-points, spin-polarised): from 61 min (3 steps) to 5.7 h (6 steps) on 32 vCPUs, summing to 26 h.", "Together these used 842 vCPU-hours."]}}